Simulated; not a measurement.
{"formula": "WBr2Cl2", "space_group": "C2/m", "property": "refractive index and optical absorption", "method": {"name": "r²SCAN+U+rVV10 by independent particles, moved to HSE06's gap, without excitons, local fields, phonons or spin–orbit coupling", "program": "dft", "known_error": "We have no test on magnets, and in our tests on 54 other crystals with direct gaps over 1.2 eV, it missed the refractive index measured below the gap by 3% on average."}, "notes": ["In a magnet one shift for all transitions is crude, and those within an ion's own shell, which colour many such crystals, are missing. Local fields would lower the index and the absorption most for light polarised perpendicular to its chains. If p, d or f levels of W form a band edge, spin–orbit coupling mixes them, which can brighten a weak or forbidden transition, though not one that parity forbids, and can shrink the spread between polarisations.", "Spin–orbit coupling, which is left out, may change the gap and this spectrum.", "The onsets share the error of HSE06's gap. In our one test on a magnet of a 4d or 5d metal HSE06's gap was about 2 eV wider than the measured one, and in 44 magnetic insulators of 3d metals it missed by 0.7 eV on average.", "The remaining notes are on the crystal's structure and ground state.", "The magnetic orders were compared without spin–orbit coupling, which is strong on W, and can change which is lowest.", "r²SCAN+U+rVV10 can choose the wrong magnetic order, or give one to a crystal that really has none.", "With a U, an order of the d orbitals can distort a crystal far more than it really does."], "caution": "Some of these results are doubtful; see the notes after them.", "values": {"refractive_index_at_long_wavelengths": 2.26, "electronic_permittivity": 5.13, "refractive_index_at_589_nm": 2.56, "refractive_index_at_589_nm_by_polarisation": {"at 60° from c": 2.22, "at 22° from a": 2.63, "nearly perpendicular to the ac plane": 2.8}, "birefringence_at_long_wavelengths": 0.235, "birefringence_at_589_nm": 0.577, "abbe_number": null, "onset_of_direct_absorption_at_1_per_μm_eV": 1.43, "onset_above_band_gap_eV": 0.29, "onset_of_direct_absorption_at_10_per_μm_eV": 2.44, "direct_absorption_at_589_nm_per_μm": 0.023, "efficiency_of_an_ideal_solar_cell_0.5_μm_thick_by_direct_absorption_percent": 15.0}, "structure": {"cell": {"a": 11.45, "b": 8.111, "c": 7.493, "beta": 129.42}, "sites": [["W", "4i", 0.0004, 0, 0.2456], ["Br", "4i", 0.2081, 0, 0.2058], ["Br", "4i", 0.2001, 0, 0.6982], ["Cl", "8j", -0.0001, 0.2859, 0.2455]], "relaxed_in": "r²SCAN+U+rVV10 (U = 3 eV on W)", "starting_structure": "a calculated one from the Open Quantum Materials Database"}, "ground_state": {"method": "r²SCAN+U+rVV10", "program": "dft", "energy_above_hull_meV_per_atom": 22, "magnetic_order": "antiferromagnetic"}, "notes_on_the_results": {"notes": ["Every transition is moved down by 0.04 eV, which makes the least direct gap 1.16 eV, as in HSE06. The band gap in HSE06 is 1.14 eV, and without phonons nothing is absorbed between the two.", "The transition across r²SCAN+U+rVV10's least direct gap is weak: its Kane energy 2|p|²/m is 0.02 eV, as a mean over polarisations. The first transition at that point whose mean Kane energy is 1 eV or more lies 1.31 eV higher.", "Some polarisation reaches 1 per μm at 1.19 eV, but from 1.64 to 2.16 eV none does, and only at 2.47 eV do they all. The first polarisation lies at 14° from a and the last nearly perpendicular to the ab plane, 67° apart. In between, the strongest absorption falls back to 0.00 per μm, at 1.92 eV.", "Up to 8 eV, the mean ε₂, smoothed by 0.1 eV, has 7 peaks, of which the lowest in energy and the most prominent are 0.27 at 1.5 eV, 3.4 at 2.7 eV, 3.4 at 3.7 eV and 4.5 at 6.1 eV.", "Light of 589 nm lies above the direct gap, so the index there is the real part of a complex one, which we haven't tested and which can change fast with the wavelength. The mean index rises by 0.2093 from 656 to 486 nm, for an Abbe number of 7.5, which doesn't count, since the crystal absorbs at or near those wavelengths.", "Sunlight (AM1.5G) offers 43.0 mA/cm² above the band gap of 1.14 eV, of which a film 500 nm thick on a mirror, with no reflection at its front, absorbs 19.7. With only the radiative loss of a perfect absorber with that gap, a film's efficiency would be 15.0%.", "A weaker band lies below the main absorption, and the onset at 1 per μm may be either's.", "The remaining notes are on the crystal's structure and ground state.", "A U works against bonds between atoms of Mo or W, and favours moments in their place. In this crystal, atoms of Mo or W have moments, and their polyhedra share edges or faces. Not all such neighbours really bond. But if these do, their moments, their couplings and the gap may be false, and a form with shorter bonds may be more stable.", "The gap in r²SCAN+U+rVV10 may be too narrow, but a U on Mo or W can also open a gap in a crystal that is really a metal."]}, "run_times": {"this_property": ["HSE06 single point with band energies, 2 runs (20 atoms, 18 k-points, bands at 8 k-points, spin-polarised): 45 s to 1.9 min each on 32 vCPUs.", "PBEsol+U single point, 2 runs (20 atoms, 4 k-points, spin-polarised): 12 s each on 4 vCPUs (Intel Xeon).", "PBEsol+U search for the lowest filling of the orbitals (20 atoms, 4 k-points, spin-polarised, light settings): 2.1 min on 4 vCPUs (Intel Xeon).", "r²SCAN+U+rVV10 single point with independent-particle optics (20 atoms, 90 k-points, 201 bands, k·p interpolation between the k-points, spin-polarised): 3.4 min on 16 vCPUs (Intel Xeon).", "r²SCAN+U+rVV10 single point with independent-particle optics (20 atoms, 90 k-points, 1 k-point for the optics, 51 empty bands, spin-polarised): 83 s on 16 vCPUs (Intel Xeon).", "Together these used 2.9 vCPU-hours."]}}